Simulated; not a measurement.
{"formula": "Ti6TaAl5", "space_group": "Cmmm", "property": "optical response and colour of a metal", "method": {"name": "r²SCAN", "program": "dft", "known_error": "In our tests on 21 metals, its reflectance near 633 nm missed the measured one by 4 percentage points in the median, but by 19 to 28 in copper, TiN and AuAl₂, and in an earlier test by 38 in VN."}, "notes": ["The spectrum is that of independent particles, without local fields or spin–orbit coupling. The free electrons' damping isn't calculated, but taken as 0.1 eV. The transitions between bands are smeared by 0.1 eV, and their lifetimes, which would smooth peaks and dips, are left out.", "A reflectance is a flat surface's at normal incidence, and the colour is that of its mirror reflection in daylight. They and ε are means over polarisations. The film is free-standing and has that mean ε, and the sunlight is AM1.5G. The sphere is far smaller than the wavelength, and a value for a range is a mean over photon energy.", "The lowest plasmon is taken as the first energy at which ε₁ rises through zero with an ε₂ under 2, or under 5 if that zero is sharp. The strongest peak of energy loss can lie far higher. Over 8 eV ε₁ often grazes zero, so the plasmon can be many eV wide, and another zero could have counted. Its energy hasn't been tested against measurement."], "structure": {"cell": {"a": 4.514, "b": 13.614, "c": 6.354}, "sites": [["Ti", "4k", 0, 0, 0.264], ["Ti", "8n", 0, 0.3313, 0.2413], ["Ta", "2b", 0.5, 0, 0], ["Al", "2c", 0.5, 0, 0.5], ["Al", "4i", 0, 0.1529, 0], ["Al", "4j", 0, 0.1709, 0.5]], "relaxed_in": "r²SCAN", "starting_structure": "a calculated one from the Alexandria database"}, "values": {"unscreened_plasma_energy_of_free_electrons_eV": 2.06, "least_unscreened_plasma_energy_over_polarisations_eV": 1.98, "polarisation_of_plasmon_and_onset": "none, as they are those of the mean ε", "lowest_plasmon_eV": 17.0, "interband_onset_eV": null, "reflectance_percent": {"450 nm": 53, "550 nm": 58, "633 nm": 60, "650 nm": 59}, "permittivity_at_633_nm": {"ε1": -0.35, "ε2": 29}, "interband_ε2": {"0.5 eV": 49, "0.75 eV": 42, "1 eV": 32, "1.25 eV": 34, "1.5 eV": 34, "2 eV": 28, "3 eV": 15, "5 eV": 6.6}, "plasmonic_quality_−ε1/ε2_at_633_nm": 0.01, "colour_CIELAB": {"L*": 81, "a*": 0, "b*": 5, "C*": 5}, "sunlight_absorbed_by_an_opaque_piece_percent": 42, "daylight_through_a_10_nm_film_percent": 19, "width_of_hyperbolic_range_eV": 0.0, "absorption_of_a_small_sphere_in_water_um2_per_um3": {"400 to 700 nm": 14, "700 to 1350 nm": 3.7}, "mean_interband_ε2_from_800_to_2500_nm": 37}, "ground_state": {"method": "r²SCAN", "program": "dft", "energy_above_hull_meV_per_atom": 47, "magnetic_order": "none"}, "notes_on_the_results": {"notes": ["The free electrons' plasma energy is 2.06 eV (2.1 along a, 2.1 along b and 2.0 along c). The mean ε₁ first rises through zero at 0.28 eV, but with an ε₂ of 88 that is too damped to count as a plasmon. The lowest zero that is sharp, or has little loss, is the plasmon at 17.00 eV.", "Up to 8 eV, the mean ε₂ of the transitions between bands has a local peak of 11 at 6.7 eV. It is already over 1 at 0.3 eV, the lowest energy that is looked at, so no onset is given. A clear window, in which it stays under 1 just above the plasmon, is looked for only where the plasmon lies under 5 eV.", "At 633 nm, by axis, ε is 0.92 + 30i along a, −2.2 + 30i along b and 0.27 + 26i along c. Depending on the polarisation, it reflects 59% along a, 61% along b and 58% along c, a contrast of 3 points.", "Between 0.5 and 5 eV, a small sphere of it in water absorbs with its most prominent peak at 4.81 eV, where its cross-section for each volume is 59 μm² per μm³ and ε is −0.62 + 6.6i for the polarisation that absorbs most. The sphere's plasmon needs ε₁ near −3.5 and a small ε₂.", "From 4.42 eV to 4.91 eV, ε₁ is negative for one polarisation and positive for another, and that is the widest of several such stretches. But to count as hyperbolic it has to be larger in size than ε₂ in both, and no such range is 0.05 eV wide. Within that stretch it comes nearest at 4.77 eV, where ε is −0.21 + 7.2i along a, 0.95 + 7.2i along b and −0.87 + 6.8i along c."]}, "run_times": {"this_property": ["r²SCAN single point with independent-particle optics (12 atoms, 320 k-points, 80-point k-mesh for the optics, 145 bands, k·p interpolation between the k-points): 2.6 min on 4 vCPUs (Intel Xeon)."]}}